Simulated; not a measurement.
{"formula": "LaAg2Sn2", "space_group": "P2_1/m", "property": "plasma frequency and Fermi velocity", "method": {"name": "r²SCAN", "program": "The DFT code and BoltzTraP2 26.3.1", "known_error": "In our tests on 28 metals, its plasma frequencies missed the measured ones by 13% in the median and were mostly too high, most of all in the magnets Fe and FeSn, at 1.7 and 2.6 times the measured."}, "notes": ["BoltzTraP2 interpolated the bands from 1696 irreducible k-points. The sums over the Fermi surface are at 300 K, without spin–orbit coupling. The plasma frequency is Drude's, unscreened. All electrons are taken to have one mean free path λ, which isn't calculated. Correlations that make electrons heavier are left out."], "caution": "The crystal's structure or ground state is in some doubt; see the notes after the results.", "values": {"plasma_frequency_eV": 3.39, "rms_fermi_velocity_1e5_m_per_s": 5.0, "resistivity_times_mean_free_path_1e-16_ohm_m2": 23.0, "lowest_plasma_frequency_eV": 2.93, "highest_plasma_frequency_eV": 3.69, "resistivity_times_mean_free_path_along_best_axis_1e-16_ohm_m2": 20.2, "resistivity_times_mean_free_path_along_worst_axis_1e-16_ohm_m2": 29.3}, "structure": {"cell": {"a": 4.617, "b": 4.587, "c": 11.653, "beta": 91.05}, "sites": [["La", "2e", 0.2389, 0.25, 0.2592], ["Ag", "2e", 0.2799, 0.25, 0.8609], ["Ag", "2e", 0.743, 0.25, 0.5006], ["Sn", "2e", 0.2495, 0.25, 0.6333], ["Sn", "2e", 0.7722, 0.25, -0.0004]], "relaxed_in": "r²SCAN", "starting_structure": "a calculated one from the Open Quantum Materials Database"}, "ground_state": {"method": "r²SCAN", "program": "dft", "energy_above_hull_meV_per_atom": 25, "magnetic_order": "none"}, "notes_on_the_results": {"notes": ["The plasma frequency is 3.69 eV along b, 3.51 at 4° from a and 2.93 at 4° from the normal to the ab plane, with a root mean square of 3.39. On their own k-mesh, these sums have 0.43 states per eV and atom at the Fermi level.", "The resistivity times λ is 20.2 × 10⁻¹⁶ Ω m² along b, 21.5 at 2° from a and 29.3 at 2° from the normal to the ab plane, with a harmonic mean of 23.0.", "The remaining notes are on the crystal's structure and ground state.", "Another structure of this formula, one built by analogy with a form of LaAg₂Ge₂, in space group I4/mmm, lies 25 meV per atom below the crystal."]}, "run_times": {"this_property": ["r²SCAN single point with band energies, 8 runs (10 atoms, 196 k-points): from 18 s (bands at 88 k-points) to 58 s (bands at 848 k-points) on 16 vCPUs (Intel Xeon), summing to 5.0 min.", "BoltzTraP2, band interpolation and Boltzmann transport, 4 runs (10 atoms): from 3 s (4 bands, 88 irreducible k-points) to 15 s (5 bands, 1,696 irreducible k-points) on 4 vCPUs (AMD EPYC), summing to 28 s.", "Together these used 82 vCPU-minutes."]}}